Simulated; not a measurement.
{"formula": "Ca3Hf3MoN8", "space_group": "R-3m", "property": "relaxed structure and formation energy", "method": {"name": "r²SCAN", "program": "dft", "known_error": "On compounds other than oxides and halides in our tests, it missed measured formation enthalpies by 0.06 eV per atom and volumes by 1.6% on average. Its competing phases and elements may have used any of our builds. Put on one zero, their energies agreed within 0.13 meV per atom in nine of ten, but about one magnetic run in fifty ended in another state."}, "notes": ["A learned potential took the relaxation's first steps, and DFT finished it. No distortion of lower symmetry was looked for, except any that an order of spins or orbitals brings, so the crystal may be unstable against one.", "The values with spin–orbit coupling rest on a further run, with no atom moved. All the others leave it out.", "The hull is built from a list of measured and predicted phases of these elements, in the same method. Most of those were relaxed by a learned potential and then loosely by DFT, which in a few left the potential's cell as it was.", "In our tests the cohesive energies of 22 transition metals missed by 0.4 eV per atom on average, and a compound carries its elements' errors in proportion.", "A label such as N1 counts that element's sites, in the structure's order.", "The formation energy is relative to fcc Ca, hcp Hf, bcc Mo and N₂ molecules.", "Our list of phases has no other structure of this formula, so none was compared."], "caution": "Some of these results are doubtful; see the notes after them.", "structure": {"cell": {"a": 6.405, "c": 16.821}, "sites": [["Ca", "9d", 0.5, 0, 0.5], ["Hf", "9e", 0.5, 0, 0], ["Mo", "3a", 0, 0, 0], ["N", "6c", 0, 0, 0.2626], ["N", "18h", 0.1563, 0.8437, 0.0664]], "relaxed_in": "r²SCAN", "before_relaxation": {"source": "a calculated one from the Alexandria database", "space_group": "R-3m", "cell": {"a": 6.43, "c": 16.907}, "sites": [["Ca", "9d", 0.5, 0, 0.5], ["Hf", "9e", 0.5, 0, 0], ["Mo", "3a", 0, 0, 0], ["N", "6c", 0, 0, 0.2627], ["N", "18h", 0.1573, 0.8427, 0.0667]]}}, "values": {"formation_energy_eV_per_atom": -1.468, "energy_above_hull_meV_per_atom": 85, "cohesive_energy_eV_per_atom": 6.09, "band_gap_eV": 0.54, "gap_is_direct": true, "least_direct_gap_eV": 0.54, "density_g_per_cm3": 7.2, "volume_Å3_per_atom": 13.28, "magnetic_order": "none", "formation_energy_with_spin_orbit_eV_per_atom": -1.467, "band_gap_with_spin_orbit_eV": 0.5, "least_direct_gap_with_spin_orbit_eV": 0.5, "dimensions_of_bonding": 3, "is_polar": false, "nearest_neighbours_Å": {"Mo–N": 2.06, "Hf–N": 2.2, "Ca–N": 2.45}, "neighbours": {"Ca": "6 N (2 at 2.45 and 4 at 2.46 Å) [CaN₆ octahedron, angles 75 to 105°]", "Hf": "6 N (2 at 2.20 and 4 at 2.21 Å), 4 Hf at 3.20 Å and 2 Mo at 3.20 Å [HfN₆ octahedron, angles 79 to 101°]", "Mo": "6 N at 2.06 Å and 6 Hf at 3.20 Å [MoN₆ octahedron, angles 87 to 93°]", "N1": "3 Hf at 2.20 Å and 3 Ca at 2.45 Å", "N2": "1 Mo at 2.06 Å, 2 Hf at 2.21 Å and 2 Ca at 2.46 Å"}, "shortest_distances_of_other_pairs_Å": {"Ca–Ca": 3.2, "Ca–Hf": 3.36, "Ca–Mo": 3.36}, "lowest_mixture_of_other_formulas": [{"formula": "CaHfN2", "space_group": "R-3m", "share_of_atoms": 0.444, "formation_energy_eV_per_atom": -1.818, "structure_is_from": "the Materials Project"}, {"formula": "CaMoN2", "space_group": "P6_3/mmc", "share_of_atoms": 0.267, "formation_energy_eV_per_atom": -1.082, "structure_is_by_analogy": true}, {"formula": "CaHf4N6", "space_group": "Cmcm", "share_of_atoms": 0.244, "formation_energy_eV_per_atom": -1.866, "structure_is_from": "Alexandria"}, {"formula": "N2", "space_group": "Pa-3", "share_of_atoms": 0.044, "formation_energy_eV_per_atom": -0.016, "structure_is_from": "the Materials Project"}], "energy_above_that_mixture_meV_per_atom": 85}, "notes_on_the_results": {"notes": ["With a gap as narrow as this crystal's, r²SCAN can put the wrong valley lowest, as it does in Ge.", "Through its 6 N, Ca shares edges with 4 Ca, 4 Hf and 2 Mo, and corners with 6 Hf. Through its 6 N, Hf shares edges with 4 Ca, 4 Hf and 2 Mo, and corners with 6 Ca. Through its 6 N, Mo shares edges with 6 Ca and 6 Hf.", "No moments survive from a start with parallel spins.", "The band gap is direct, at Γ.", "At its size, the gap in r²SCAN is typically 20 to 40% too narrow, by our tests, and can be under half the real one."]}, "run_times": {"relaxation_and_ground_state": ["The learned potential PET-MAD, first guess at the structure, which DFT may not use (15 atoms): 11 s on 4 vCPUs (AMD EPYC).", "r²SCAN single point, 3 runs (15 atoms): from 9 s (4×4×4 k-mesh) to 17 s (4×4×4 k-mesh, spin-polarised) on 4 vCPUs (AMD EPYC), summing to 42 s.", "r²SCAN relaxation (15 atoms, 98 k-points, 5 steps): 16 s on 4 vCPUs (AMD EPYC).", "r²SCAN single point with band energies (15 atoms, 5×5×5 k-mesh, bands at 101 k-points): 14 s on 16 vCPUs (AMD EPYC).", "r²SCAN single point with band energies (15 atoms, 5×5×5 k-mesh, bands at 3 k-points): 12 s on 4 vCPUs (AMD EPYC).", "r²SCAN+SOC single point with band energies (15 atoms, 4×4×4 k-mesh, bands at 9 k-points): 14 s on 16 vCPUs (AMD EPYC).", "Together these used 13 vCPU-minutes."]}}